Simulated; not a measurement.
{"formula": "KPdF4", "space_group": "Cmcm", "property": "refractive index and optical absorption", "method": {"name": "r²SCAN by independent particles, moved to HSE06's gap, without excitons, local fields, phonons or spin–orbit coupling", "program": "our DFT code", "known_error": "We have no test on magnets, and in our tests on 54 other crystals with direct gaps over 1.2 eV, it missed the refractive index measured below the gap by 3% on average."}, "notes": ["The onsets share the error of HSE06's gap. In our one test on a magnet of a 4d or 5d metal HSE06's gap was about 2 eV wider than the measured one, and in 44 magnetic insulators of 3d metals it missed by 0.7 eV on average.", "The remaining notes are on the crystal's structure and ground state.", "r²SCAN can choose the wrong magnetic order, or give one to a crystal that really has none."], "caution": "Some of these results are doubtful; see the notes after them.", "values": {"refractive_index_at_long_wavelengths": 2.13, "electronic_permittivity": 4.53, "refractive_index_at_589_nm": 2.73, "refractive_index_at_589_nm_by_polarisation": {"along a": 3.66, "along b": 1.71, "along c": 2.48}, "birefringence_at_long_wavelengths": 0.913, "birefringence_at_589_nm": 1.95, "abbe_number": null, "onset_of_direct_absorption_at_1_per_μm_eV": 2.46, "onset_above_band_gap_eV": 0.7, "onset_of_direct_absorption_at_10_per_μm_eV": 2.46, "direct_absorption_at_589_nm_per_μm": 0, "efficiency_of_an_ideal_solar_cell_0.5_μm_thick_by_direct_absorption_percent": 8.8}, "structure": {"cell": {"a": 4.176, "b": 11.697, "c": 7.846}, "sites": [["K", "4c", 0, 0.2841, 0.25], ["Pd", "4a", 0, 0, 0], ["F", "4b", 0, 0.5, 0], ["F", "4c", 0, 0.0488, 0.25], ["F", "8f", 0, 0.1604, 0.5541]], "relaxed_in": "r²SCAN", "starting_structure": "a calculated one from the Open Quantum Materials Database"}, "ground_state": {"method": "r²SCAN", "program": "our DFT code", "energy_above_hull_meV_per_atom": 23, "magnetic_order": "antiferromagnetic"}, "repeats": [{"of": "an absorption spectrum", "report": ["Where the record gives no value, any figure that this repeat has for it isn't a value either.", "Optical spectrum by independent particles, in VASP with r²SCAN, on the structure that r²SCAN relaxed in our DFT code, without excitons, local fields, phonons or spin–orbit coupling. It takes from our DFT code what the highest bands add to ε₁. VASP's own direct gap at our DFT code's k-point is 0.83 eV, against 0.83 in our DFT code. VASP's spectrum is moved to the first run's gaps in HSE06, which weren't repeated here.", "It gives: photon energy at which absorption reaches 1 per μm, 2.46 eV; height of the onset of absorption above the band gap, 0.70 eV; absorption coefficient at 589 nm, 0.00 per μm; electronic permittivity by independent particles, 4.50; long-wave birefringence by independent particles, 0.882; limiting solar efficiency of a film 500 nm thick, 8.8%.", "What follows moves so much on a coarser k-mesh that VASP's result doesn't count as converged, and so it is set aside: spread of the onset of absorption between polarisations, 1.19 eV (1.12 eV on the coarser); refractive index at 589 nm, 2.66 (2.62 on the coarser); birefringence at 589 nm, 1.795 (1.743 on the coarser).", "Its Kane energy, 0.50 eV, doesn't describe the edge, since other k-points absorb strongly just above the gap.", "A run of VASP's spectrum on a denser k-mesh didn't finish."]}], "notes_on_the_results": {"notes": ["Every transition is moved up by 1.63 eV, which makes the least direct gap 2.46 eV, as in HSE06. The band gap in HSE06 is 1.76 eV, and without phonons nothing is absorbed between the two.", "The transition across r²SCAN's least direct gap is weak: its Kane energy 2|p|²/m is 0.51 eV, as a mean over polarisations (1.5 along a, 0.00 along b and 0.00 along c). No transition at that point up to 3.0 eV higher has a mean Kane energy of 1 eV. But absorption is strong just above that gap, so the transition across the least direct gap doesn't describe the edge.", "Some polarisation reaches 1 per μm at 2.46 eV, and at 3.69 eV all of them do, a spread of 1.23 eV. By axis, it is first reached at 2.46 eV along a, 3.69 eV along b and 2.46 eV along c.", "Up to 9 eV, the mean ε₂, smoothed by 0.1 eV, has peaks of 12 at 2.6 eV, 2.6 at 6.8 eV and 4.0 at 7.6 eV.", "The mean index rises by 1.0729 from 656 to 486 nm, for an Abbe number of 1.6, which doesn't count, since the crystal absorbs at or near those wavelengths.", "Sunlight (AM1.5G) offers 20.7 mA/cm² above the band gap of 1.76 eV, of which a film 500 nm thick on a mirror, with no reflection at its front, absorbs 6.7 by direct transitions. With only the radiative loss of a perfect absorber with that gap, a film's efficiency would be 8.8%. With so indirect a gap a real film also absorbs with a phonon's help, as silicon does, and could be far more efficient. That is as uncertain as the absorption near the edge.", "The shift exceeds the gap that it corrects, so the strength of the absorption near the edge is uncertain. Where that absorption is strong, the index is uncertain too, even at long wavelengths. In a magnet one shift for all transitions is crude, and those within an ion's own shell, which colour many such crystals, are missing.", "The remaining notes are on the crystal's structure and ground state.", "Without a U, the gap in r²SCAN of a compound with moments on an open d shell can be several times too narrow."]}, "run_times": {"this_property": ["Our DFT code, HSE06 single point with band energies, 2 runs (24 atoms, 24 k-points, spin-polarised): 49 s (bands at 5 k-points) and 53 s (bands at 1 k-point) on 16 vCPUs (Intel Xeon).", "Our DFT code, r²SCAN single point with independent-particle optics (24 atoms, 288 k-points, 144-point k-mesh for the optics, 209 bands, k·p interpolation between the k-points, spin-polarised): 1.7 min on 16 vCPUs (AMD EPYC).", "Our DFT code, r²SCAN single point with independent-particle optics (24 atoms, 288 k-points, 1 k-point for the optics, 52 empty bands, spin-polarised): 35 s on 16 vCPUs (AMD EPYC).", "Together these used 64 vCPU-minutes."]}}